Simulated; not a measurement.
{"property": "formation energy and charge levels of a defect in a 2D semiconductor or insulator", "host": "monolayer BiOCl (matlockite type)", "formula": "BiOCl", "defect": "Si on a site of Bi", "symbol": "Si_Bi", "series": ["Atoms on a site of Bi, in monolayer BiOCl, with what is put in changing", "Monolayers with Si on the site of a cation, with the host changing"], "method": "Plane-wave PAW DFT in our DFT code, on a free-standing monolayer that repeats only in its plane, with no symmetry and no vibrations. r²SCAN+rVV10 made 73 rough relaxations in a cell of 54 sites at one k-point, from different sites, remade bonds, random moves and net spins, and from the lowest neutral shapes among 120 relaxations in a learned potential. The search had no starts from the learned potential PET-MAD. In 3,051 other cases its starts gave a neutral form over 0.1 eV (4% of a typical gap) below the other first starts' in 1.0%, and such a form of another defect in 2.4%. That test covered only neutral states. r²SCAN+rVV10 relaxed the lowest few at each charge in the main cell of 150 sites at Γ, and HSE06, which has no dispersion here, relaxed the lowest few of those, and each charge's shape at the next. r²SCAN+rVV10 also tried HSE06's lowest. rev-vdW-DF2 relaxed only r²SCAN+rVV10's lowest, or failing that HSE06's. Each of these three functionals has its own lattice, which is held. Forces were brought under 0.025 eV/Å. The charges from −2 to +2 were tried. The screened hybrid is a single point on HSE06's structure. It is r²SCAN with a share of exact exchange that follows the sheet's calculated screening, from 16% at short range to 100% at long range. Spin–orbit coupling is only in the values that name it, which are single points with any moment along the normal. Each listed charge's lowest state in the main cell was tested by our DFT code's search for lower electronic states. A charged cell is corrected to a lone defect by our own form of the dielectric-slab correction (after Komsa and others, Phys. Rev. X 4, 031044), with r²SCAN+rVV10's static polarisabilities and the far atoms' potentials.", "lab_check_and_known_error": "This kind missed its lab check for levels, sites and ionisation energies, and passed it for the type of doping. The levels were measured by tunnelling in Mo and W dichalcogenides on substrates, while these sheets are free, and are themselves uncertain by 0.1 to 0.35 eV. With spin–orbit shifts added, HSE06's one-electron levels missed 21 measured depths by 0.30 eV on average (14% of the gap, against a mark of 10%), mostly by being shallower, and ordered 87% of clearly different pairs rightly. Its charge transition levels missed 12 by 0.29 eV (15%), the screened hybrid's by 0.27 (14%), and both ordered only 55% rightly. HSE06 had the measured type of doping in 24 of 26 cases, and the site, shape or spin in 10 of 14, some of them measured on thicker crystals, and two hosts' ionisation energies missed by 3% on average. Before doubtful measurements were set aside those were 25 of 29, 10 of 15 and, for three hosts, 6%. No formation energy was checked against a measurement. In r²SCAN+rVV10, and mostly in Mo and W dichalcogenides, a cell about twice as large moved formation energies and levels by 0.02 eV on average (under 1% of the mean energy or gap), though a shallow carrier's can move by 0.2. In that functional VASP repeated 49 formation energies to 0.02 eV on average (0.7% of their mean size), and 99 levels to under 0.01 eV (0.3% of the gap). In 59 cases from across this kind, a search with three times the starts found an HSE06 state that was over 0.1 eV lower (4% of a typical gap) at 10 of 195 charges, by up to 0.85 eV, though at none in a Mo or W dichalcogenide.", "definitions": "A defect counts as named while its guests stay near their sites and no other atom leaves its own by most of a bond. Other defects of the same atoms, such as swaps, weren't searched in full. Charge transition levels are thermodynamic, between the lowest shapes and spins found at each charge, and include the weakly screened energy of charging a sheet in vacuum. Of the band gaps, only the screened hybrid's and G₀W₀'s have that energy too, so a level just beyond another method's edge (a negative depth) can be inside a free sheet's gap. The screened hybrid's depths can be a few tenths of an eV too large, as its gap is mostly wider than G₀W₀'s and lacks spin–orbit coupling. A substrate or a dielectric would narrow the gap, and make donors and acceptors shallower. A carrier spreads over the cell if its mean weight on the outer half of the atoms is over 60% of that on all. A charge that is only such a carrier isn't counted, and a method that doesn't hold a charge has no value for its levels. A defect that is positive at mid-gap acts as a donor, and one that is negative as an acceptor, while a neutral one may still be a deep trap. There two charges are given where a level lies within 0.1 eV, and a neutral defect's spread carrier counts as given up. The screening length is 2π times the in-plane polarisability. One-electron levels are Kohn–Sham eigenvalues above that method's valence band, aligned by the far atoms with no charge correction. They're among the ten bands on either side of the last filled one, less those that spread over the cell. Without spin or spin–orbit coupling each holds two electrons. HSE06's solid reservoirs have r²SCAN+rVV10's cells, which are scaled to its own minimum unless they hold layers, chains or molecules. In a limit that is rich in one of the host's elements, the monolayer sets the other's, and no further compound is considered. A method in which the monolayer is unstable against its elements has no such limits. Heights count from the bent sheet, and nearest atoms are in Å from the defect's middle, with z along the normal. Moments are Hirshfeld's. A small v is a vacancy.", "notes": ["Si_Bi(0) is counted, in r²SCAN+rVV10 and the runs that start from it, with another shape. There: One Si lies 0.81 Å inwards from a site of Bi, with 4 O at 1.80 Å. From it, that site's other neighbours are 4 Cl at 3.58 Å.", "At the charge +2, r²SCAN+rVV10 didn't hold a further hole at the defect.", "At the charge -2, r²SCAN+rVV10 didn't hold a further electron at the defect."], "host_values": {"lattice_constants_Å": {"HSE06": [3.855], "r²SCAN+rVV10": [3.851], "rev-vdW-DF2": [3.877]}, "bonds_in_HSE06_Å": {"Bi–O": [2.3], "Bi–Cl": [3.06]}, "band_gap_eV": {"HSE06": 3.77, "screened hybrid": 4.93, "r²SCAN+rVV10": 3.2, "rev-vdW-DF2": 2.75, "r²SCAN+rVV10 with spin–orbit coupling": 2.85, "G₀W₀ from r²SCAN, on HSE06's structure": 4.82}, "valence_band_from_the_vacuum_eV": {"HSE06": -8.18, "screened hybrid": -8.81, "r²SCAN+rVV10": -7.71, "rev-vdW-DF2": -7.66, "r²SCAN+rVV10 with spin–orbit coupling": -7.74}, "static_screening_length_in_r²SCAN+rVV10_Å": 226.0, "carriers_trapped_by_the_perfect_sheet": {"about": "In the same cells and methods, the sheet with no defect was searched for a pair of holes or of electrons that traps itself, from joined atoms and broken bonds, and in HSE06 for a single carrier, from a few distortions. A positive depth means that they are lower trapped than in the band, and a negative one that the state is metastable. No barrier to trapping was calculated, and none of this was checked against a measurement.", "states": [{"carriers": "two electrons", "structure_in_HSE06": "Of the host's atoms, these have drawn together: Bi–Bi from 3.86 to 3.00 Å. Of the host's atoms, these have drawn apart: Bi–O from 2.30 to 2.90 Å and Bi–O from 2.30 to 2.91 Å.", "transition": "(0/-2)", "below_the_conduction_band_eV": {"HSE06": -0.48, "screened hybrid": 0.02, "r²SCAN+rVV10": -0.71}}, {"carriers": "a hole", "structure_in_HSE06": "No bond is made or broken. The largest moment is 0.16 μB, on Bi.", "transition": "(+1/0)", "above_the_valence_band_eV": {"HSE06": -0.05, "screened hybrid": 0.51}}, {"carriers": "two holes", "structure_in_HSE06": "One O lies 1.30 Å sideways from a site of O, with 1 O at 1.45 Å and 2 Bi at 2.29 Å. From it, that site's other neighbours are 3 O at 3.00 (×2) and 3.87 Å and 2 Bi at 3.45 Å.", "transition": "(+2/0)", "above_the_valence_band_eV": {"HSE06": 0.07, "screened hybrid": 0.5, "r²SCAN+rVV10": -0.53}}]}, "formation_energy_eV_per_formula_unit": {"HSE06": -3.67, "r²SCAN+rVV10": -4.31, "rev-vdW-DF2": -4.11}}, "formation_energy_when_neutral_eV": {"caution": "Some of these results are doubtful; see the notes after them.", "from diamond-structure Si and solid Bi (R-3m)": {"HSE06": -0.26, "r²SCAN+rVV10": 0.03, "rev-vdW-DF2": 0.08}, "notes_on_the_results": {"caution": ["A carrier spreads over the cell, so this value depends on the cell's size. In r²SCAN+rVV10 it moves by +0.00 eV from Γ to the zone's boundary. At the charge 0, r²SCAN+rVV10 has another shape or spin than HSE06, and rev-vdW-DF2 starts from that."]}}, "charge_with_the_Fermi_level_at_mid_gap": {"HSE06": "+1", "screened hybrid": "+1", "r²SCAN+rVV10": "+1", "rev-vdW-DF2": "+1"}, "charges_stable_within_the_gap": {"HSE06": [1, -1], "screened hybrid": [1, -1]}, "charge_transition_levels": [{"transition": "(+1/0)", "caution": "Some of these results are doubtful; see the notes after them.", "from_the_vacuum_eV": {"HSE06": -4.57, "screened hybrid": -4.48, "r²SCAN+rVV10": -4.67, "rev-vdW-DF2": -4.76, "r²SCAN+rVV10 with spin–orbit coupling": -4.7}, "above_the_valence_band_eV": {"HSE06": 3.61, "screened hybrid": 4.33, "r²SCAN+rVV10": 3.04, "rev-vdW-DF2": 2.9, "r²SCAN+rVV10 with spin–orbit coupling": 3.04}, "below_the_conduction_band_eV": {"HSE06": 0.16, "screened hybrid": 0.61, "r²SCAN+rVV10": 0.16, "rev-vdW-DF2": -0.15, "r²SCAN+rVV10 with spin–orbit coupling": -0.19}, "notes_on_the_results": {"caution": ["A carrier spreads over the cell, so this is a shallow, band-like level whose depth is mostly set by the cell's size, above all in the screened hybrid. In r²SCAN+rVV10 it moves by -0.00 eV from Γ to the zone's boundary. At the charge 0, r²SCAN+rVV10 has another shape or spin than HSE06, and rev-vdW-DF2 starts from that. At the charge +1 the same atoms were 0.3 eV lower as another defect, in r²SCAN+rVV10's rough search, which isn't counted. In HSE06 the charge 0 is never the lowest (negative U)."]}}, {"transition": "(0/-1)", "caution": "Some of these results are doubtful; see the notes after them.", "from_the_vacuum_eV": {"HSE06": -4.61, "screened hybrid": -4.78, "r²SCAN+rVV10": -4.5, "rev-vdW-DF2": -4.92, "r²SCAN+rVV10 with spin–orbit coupling": -4.59}, "above_the_valence_band_eV": {"HSE06": 3.57, "screened hybrid": 4.03, "r²SCAN+rVV10": 3.21, "rev-vdW-DF2": 2.74, "r²SCAN+rVV10 with spin–orbit coupling": 3.15}, "below_the_conduction_band_eV": {"HSE06": 0.2, "screened hybrid": 0.9, "r²SCAN+rVV10": -0.01, "rev-vdW-DF2": 0.01, "r²SCAN+rVV10 with spin–orbit coupling": -0.3}, "notes_on_the_results": {"caution": ["A carrier spreads over the cell at one of the two charges, so this value depends on the cell's size. In r²SCAN+rVV10 it moves by -0.00 eV from Γ to the zone's boundary. At the charge 0, r²SCAN+rVV10 has another shape or spin than HSE06, and rev-vdW-DF2 starts from that. In HSE06 the charge 0 is never the lowest (negative U)."]}}, {"transition": "(+1/-1)", "caution": "Some of these results are doubtful; see the notes after them.", "from_the_vacuum_eV": {"HSE06": -4.59, "screened hybrid": -4.63, "r²SCAN+rVV10": -4.59, "rev-vdW-DF2": -4.84, "r²SCAN+rVV10 with spin–orbit coupling": -4.64}, "above_the_valence_band_eV": {"HSE06": 3.59, "screened hybrid": 4.18, "r²SCAN+rVV10": 3.12, "rev-vdW-DF2": 2.82, "r²SCAN+rVV10 with spin–orbit coupling": 3.09}, "below_the_conduction_band_eV": {"HSE06": 0.18, "screened hybrid": 0.75, "r²SCAN+rVV10": 0.07, "rev-vdW-DF2": -0.07, "r²SCAN+rVV10 with spin–orbit coupling": -0.25}, "notes_on_the_results": {"caution": ["At the charge +1 the same atoms were 0.3 eV lower as another defect, in r²SCAN+rVV10's rough search, which isn't counted."]}}], "agreement_of_the_methods": "HSE06, r²SCAN+rVV10 and rev-vdW-DF2 disagree on the sign of the formation energy from the elements, and span 0.34 eV, or 131% of the largest. HSE06, screened hybrid, r²SCAN+rVV10 and rev-vdW-DF2 agree on its charge at mid-gap. From the vacuum, the 4 functionals' (+1/0) levels span 0.28 eV, or 7% of HSE06's gap. From the vacuum, the 4 functionals' (0/-1) levels span 0.42 eV, or 11% of HSE06's gap. From the vacuum, the 4 functionals' (+1/-1) levels span 0.25 eV, or 7% of HSE06's gap.", "states": [{"charge": 1, "method": "HSE06", "net_spin_μB": 0, "structure": "One Si lies 1.54 Å inwards from a site of Bi, with 4 O at 1.71 Å, 1 Cl at 2.32 Å and 4 Bi at 3.10 Å. From it, that site's other neighbours are 4 Cl at 4.04 Å.", "Bader_charges_e": ["Si +3.21"], "one_electron_levels_in_the_gap_eV": {"HSE06": [], "r²SCAN+rVV10 with spin–orbit coupling": []}, "charge_correction_eV": 0.54, "nearest_atoms": ["Si 0.00 0.00 -0.40", "O 0.00 1.71 -0.30", "O -1.71 0.00 -0.30", "O 1.71 0.00 -0.31", "O 0.00 -1.71 -0.30", "Cl 0.00 0.00 -2.72", "Cl 1.98 1.98 2.52", "Cl -1.98 1.98 2.52", "Cl -1.98 -1.98 2.52", "Cl 1.98 -1.98 2.52", "Bi 2.06 2.06 -1.47", "Bi -2.06 2.06 -1.47", "Bi -2.06 -2.06 -1.47", "Bi 2.06 -2.06 -1.47", "Bi 0.00 -3.76 1.20", "Bi -3.76 0.00 1.20", "Bi 3.77 0.00 1.20", "Bi 0.00 3.78 1.20", "O -3.82 1.91 -0.11", "O -3.82 -1.91 -0.11", "O -1.91 -3.82 -0.11", "O 1.91 -3.82 -0.11", "O 1.91 3.82 -0.11", "O -1.91 3.82 -0.11", "O 3.82 1.91 -0.11", "O 3.82 -1.91 -0.11", "Cl 0.00 3.91 -2.76", "Cl -3.91 0.00 -2.76", "Cl 0.00 -3.91 -2.76", "Cl 3.91 0.00 -2.76"]}, {"charge": 0, "method": "HSE06", "net_spin_μB": 1, "structure": "One Si lies 1.54 Å inwards from a site of Bi, with 4 O at 1.71 Å, 1 Cl at 2.33 Å and 4 Bi at 3.10 Å. From it, that site's other neighbours are 4 Cl at 4.04 Å.", "Bader_charges_e": ["Si +3.21"], "electrons_spread_over_the_cell": 1, "one_electron_levels_in_the_gap_eV": {"HSE06": [], "r²SCAN+rVV10 with spin–orbit coupling": ["1.91: filled"]}, "nearest_atoms": ["Si 0.00 0.00 -0.40", "O 0.00 1.71 -0.30", "O 1.71 0.00 -0.30", "O 0.00 -1.71 -0.30", "O -1.71 0.00 -0.30", "Cl 0.00 0.00 -2.73", "Cl -1.98 1.97 2.52", "Cl 1.98 1.97 2.52", "Cl 1.97 -1.98 2.53", "Cl -1.98 -1.98 2.53", "Bi -2.06 2.06 -1.46", "Bi -2.06 -2.06 -1.47", "Bi 2.06 2.06 -1.46", "Bi 2.06 -2.06 -1.47", "Bi 0.00 -3.76 1.20", "Bi -3.76 0.00 1.20", "Bi 3.76 0.00 1.20", "Bi 0.00 3.77 1.20", "O 1.91 -3.82 -0.11", "O -3.82 1.91 -0.11", "O -3.82 -1.91 -0.11", "O -1.91 -3.82 -0.11", "O 1.91 3.82 -0.11", "O 3.82 1.91 -0.11", "O 3.82 -1.91 -0.11", "O -1.91 3.82 -0.11", "Cl 0.00 3.91 -2.77", "Cl 0.00 -3.91 -2.77", "Cl 3.91 0.00 -2.77", "Cl -3.91 0.00 -2.77"], "next_states_found": [{"higher_by_eV": {"HSE06": 0.12}, "net_spin_μB": 1, "structure": "One Si lies 0.83 Å inwards from a site of Bi, with 4 O at 1.80 Å. From it, that site's other neighbours are 4 Cl at 3.63 Å."}, {"higher_by_eV": {"HSE06": 0.76}, "net_spin_μB": 1, "structure": "One Si lies 0.28 Å inwards and 0.77 Å sideways from a site of Bi, with 2 O at 1.65 Å and 1 Cl at 2.18 Å. From it, that site's other neighbours are 2 O at 2.87 Å and 3 Cl at 3.43 (×2) and 4.01 Å. Of the host's atoms, these have drawn apart: Bi–Cl from 3.06 to 3.65 Å."}]}, {"charge": -1, "method": "HSE06", "net_spin_μB": 0, "structure": "One Si lies 0.22 Å inwards and 0.59 Å sideways from a site of Bi, with 2 O at 1.75 Å. From it, that site's other neighbours are 2 O at 2.77 Å and 4 Cl at 2.80, 3.42 (×2) and 3.87 Å.", "Bader_charges_e": ["Si +1.67"], "one_electron_levels_in_the_gap_eV": {"HSE06": ["1.50: filled, 54% on Si, 24% on O, 18% on Cl"], "r²SCAN+rVV10 with spin–orbit coupling": ["1.47 (×2): filled"]}, "charge_correction_eV": 0.55, "nearest_atoms": ["Si 0.00 0.00 1.05", "O -0.35 1.42 0.09", "O 1.42 -0.34 0.09", "O -0.43 -2.48 -0.11", "O -2.48 -0.43 -0.11", "Cl 1.61 1.61 2.68", "Bi 1.59 1.59 -1.30", "Cl -2.49 -2.49 2.67", "Cl 1.67 -2.49 2.70", "Cl -2.49 1.67 2.70", "Bi 3.47 -0.43 1.30", "Bi -0.43 3.47 1.30", "Bi -2.39 1.45 -1.24", "Bi 1.45 -2.39 -1.25", "Bi -2.31 -2.31 -1.25", "Bi -4.16 -0.45 1.26", "Bi -0.45 -4.16 1.26", "Cl -0.45 -0.45 -2.67", "O 1.52 3.44 0.00", "O 3.44 1.52 0.00", "O 3.43 -2.31 0.03", "O -2.31 3.43 0.03", "O 1.55 -4.27 0.01", "O -4.27 1.55 0.01", "O -2.38 -4.30 0.03", "O -4.30 -2.38 0.03"]}], "lowest_neutral_shapes_of_the_search": [{"method": "r²SCAN+rVV10, roughly, in the small cell", "above_the_lowest_eV": 0.0, "net_spin_μB": 1, "structure": "One Si lies 0.79 Å inwards from a site of Bi, with 4 O at 1.81 Å. From it, that site's other neighbours are 4 Cl at 3.60 Å."}, {"method": "r²SCAN+rVV10, roughly, in the small cell", "above_the_lowest_eV": 0.54, "net_spin_μB": 1, "structure": "One Si lies 1.51 Å inwards and 0.08 Å sideways from a site of Bi, with 4 O at 1.68 and 1.72 (×3) Å, 1 Cl at 2.37 Å and 4 Bi at 3.08 (×2) and 3.10 (×2) Å. From it, that site's other neighbours are 4 Cl at 3.97 (×2) and 4.07 (×2) Å. Of the host's atoms, these have drawn apart: Bi–O from 2.30 to 2.83 Å."}, {"method": "r²SCAN+rVV10, roughly, in the small cell", "above_the_lowest_eV": 0.58, "net_spin_μB": 1, "structure": "One Si lies 1.51 Å inwards and 0.07 Å sideways from a site of Bi, with 4 O at 1.69 and 1.72 (×3) Å, 1 Cl at 2.37 Å and 4 Bi at 3.09 Å. From it, that site's other neighbours are 4 Cl at 3.99 (×2) and 4.11 (×2) Å. Of the host's atoms, these have drawn together: Bi–Cl from 3.06 to 2.68 Å and Bi–Cl from 3.06 to 2.69 Å. Of the host's atoms, these have drawn apart: Bi–O from 2.30 to 2.98 Å, Bi–O from 2.30 to 2.99 Å, Bi–O from 2.30 to 3.09 Å and Bi–O from 2.30 to 3.14 Å."}, {"method": "r²SCAN+rVV10, roughly, in the small cell", "above_the_lowest_eV": 0.69, "net_spin_μB": 1, "structure": "One Si lies 0.30 Å inwards and 0.74 Å sideways from a site of Bi, with 2 O at 1.66 Å and 1 Cl at 2.21 Å. From it, that site's other neighbours are 2 O at 2.77 Å and 3 Cl at 3.38 (×2) and 3.94 Å. Of the host's atoms, these have drawn apart: Bi–Cl from 3.06 to 3.59 Å."}], "run_times": ["r²SCAN+rVV10 single point in our DFT code (54 atoms): 20 s on 4 vCPUs (AMD EPYC).", "r²SCAN+rVV10 rough relaxations of the search, up to eight in turn, in our DFT code, 15 runs (54 atoms): 87 to 2,989 s each on 4 vCPUs (AMD EPYC 9755).", "relaxations with a learned potential, and not DFT (54 atoms): 13 s on one shared H100.", "r²SCAN+rVV10 single point in our DFT code, 5 runs (150 atoms): 66 to 316 s each on 16 vCPUs (AMD EPYC, AMD EPYC 9755).", "r²SCAN+rVV10 relaxation in our DFT code, 7 runs (150 atoms): 200 to 1,321 s each on 16 vCPUs (AMD EPYC 9755, AMD EPYC 9845, Intel Xeon Platinum 8488C).", "HSE06 single point in our DFT code (150 atoms): 15 s on one H200.", "HSE06 relaxation in our DFT code, 6 runs (150 atoms): 16 to 31 s each on one H100.", "HSE06 search for a lower electronic state in our DFT code, 3 runs (150 atoms): 45 to 58 s each on one H100.", "r²SCAN+rVV10 search for a lower electronic state in our DFT code, 4 runs (150 atoms): 449 to 917 s each on 16 vCPUs (AMD EPYC 9755).", "screened hybrid single point in our DFT code (150 atoms): 45 s on one H200.", "screened hybrid single point with a search for a lower electronic state in our DFT code, 3 runs (150 atoms): 64 to 136 s each on one H100.", "rev-vdW-DF2 single point in our DFT code (150 atoms): 45 s on 16 vCPUs (AMD EPYC).", "rev-vdW-DF2 relaxation with a search for a lower electronic state in our DFT code, 3 runs (150 atoms): 217 to 542 s each on 16 vCPUs (AMD EPYC 9755).", "r²SCAN+rVV10 spin–orbit single point in our DFT code (150 atoms): 15 s on one H200.", "r²SCAN+rVV10 spin–orbit single point with a search for a lower electronic state in our DFT code, 3 runs (150 atoms): 15 to 42 s each on one H100."]}